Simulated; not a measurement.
{"material": "amorphous Al₇₆Hf₂₄ oxide", "nominal_atomic_percent": {"Al": 29.01, "Hf": 9.16, "O": 61.83}, "how_its_cells_were_made": "The learned potential PET-MAD-S 1.6 cooled 6 melts of about 99 atoms (starting temperature 3800 to 4300 K) at 84 to 94 K/ps, with its pressure corrected to DFT's, to 45% of their starting temperature, and then to 300 K in a few ps. VASP, in r²SCAN+rVV10 without spin, then relaxed each glass's atoms and volume at 0 K. Springs kept the hot anions from pairing. So fast a quench leaves more disorder than a real glass has, and the composition may really crystallise or unmix.", "cell": "Number 3 of 6. One cell's values scatter about the glass's.", "atoms_in_the_cell": {"Al": 28, "Hf": 9, "O": 60}, "structure": {"method": "A learned potential's quench, last relaxed in r²SCAN+rVV10 by our DFT code.", "cubic_cell_side_angstrom": 10.342, "positions_angstrom": {"Al": [[8.09, 2.02, 6.18], [4.04, 5.72, 3.2], [1.4, 9.97, 3.07], [0.78, 1.96, 0.79], [0.28, 3.37, 3.1], [2.07, 4.69, 0.83], [7.76, 2.8, 0.74], [1.38, 8.9, 6.88], [2.43, 4.32, 5.46], [10.24, 6.79, 10.18], [3.55, 8.6, 9.13], [8.77, 4.99, 4.74], [8.22, 8.3, 1.84], [3.64, 4.02, 9.05], [6.54, 7.19, 4.5], [2.49, 7.62, 1.53], [0.9, 4.62, 7.94], [0.57, 9.44, 10.26], [5.42, 7.48, 1.19], [5.57, 4.43, 0.97], [8.98, 5.13, 1.37], [3.34, 0.85, 9.6], [5.8, 1.75, 9.44], [8.37, 4.47, 8.55], [0.77, 1.43, 8.29], [8.4, 10.15, 9.65], [9.47, 0.54, 2.36], [5.75, 6.18, 8.75]], "Hf": [[6.57, 3.59, 3.69], [3.55, 6.77, 6.66], [6.1, 9.52, 7.22], [4.65, 1.87, 6.56], [8.9, 7.31, 7.4], [6.12, 0.35, 1.84], [3.81, 9.23, 4.48], [8.63, 9.49, 4.92], [1.05, 1.7, 5.43]], "O": [[10.13, 9.46, 3.45], [6.22, 1.23, 7.79], [1.8, 1.9, 9.7], [10.06, 8.15, 9.01], [4.45, 10.03, 8.61], [4.94, 4.34, 2.71], [7.32, 1.07, 10.27], [9.58, 1.01, 5.92], [7.62, 9.12, 8.48], [1.47, 3.26, 1.77], [3.85, 4.21, 0.43], [5.7, 2.79, 5.26], [9.89, 5.63, 8.53], [4.09, 2.36, 8.59], [4.94, 10.16, 3.2], [4.71, 1.04, 0.42], [8.76, 4.01, 10.19], [10.01, 0.49, 9.28], [1.07, 3.7, 4.63], [3.88, 7.93, 0.44], [7.88, 0.1, 3.0], [2.71, 5.95, 2.06], [9.37, 5.95, 6.02], [1.56, 0.35, 7.12], [9.13, 9.54, 0.87], [7.42, 8.07, 6.03], [6.6, 8.75, 1.15], [5.01, 7.75, 5.39], [7.32, 4.47, 1.78], [8.14, 3.13, 7.52], [7.38, 5.95, 8.21], [6.68, 2.22, 2.2], [2.94, 2.73, 5.99], [2.27, 9.76, 9.73], [2.43, 8.17, 5.63], [3.58, 5.49, 4.86], [1.99, 4.59, 9.3], [9.53, 4.77, 3.09], [7.85, 7.95, 3.55], [8.73, 6.86, 0.93], [7.04, 5.49, 4.48], [4.49, 5.16, 8.0], [10.04, 8.67, 6.32], [4.99, 7.66, 8.1], [0.96, 0.32, 1.47], [0.4, 5.39, 0.79], [8.31, 3.23, 4.81], [7.24, 0.34, 5.8], [4.51, 0.02, 6.0], [5.17, 7.07, 2.91], [6.24, 3.34, 10.05], [2.58, 8.7, 2.86], [9.39, 2.08, 1.34], [2.38, 7.83, 8.01], [0.12, 1.65, 3.53], [2.24, 0.36, 4.43], [0.63, 2.93, 7.39], [1.98, 5.37, 6.77], [1.01, 7.9, 0.74], [5.77, 6.08, 0.19]]}}, "density": {"method": "The volume that VASP's r²SCAN+rVV10 gave after the learned potential's quench.", "known_error": "It was 4% from the measured density (root mean square) in 45 oxide glasses and dense films.", "g_per_cm3": 4.99}, "thermal_conductivity": {"method": "Calculated by the harmonic theory of Allen and Feldman, in r²SCAN+rVV10 without spin, by our plane-wave PAW DFT code. That relaxed the cell's atoms again at its volume, to 0.003 eV/Å, and found its force constants by perturbation theory, at 500 eV and Γ. They were interpolated to 4×4×4 wavevectors, with the long-ranged forces of the Born charges. A mode's diffusivity sums its couplings to the others by the heat flux, and we gave that sum's delta function a Gaussian's standard deviation of 1.5 meV, which is four spacings of the lower half of the modes. The modes have Bose–Einstein statistics, and the structure is frozen at every temperature. Anharmonicity, the long free paths of sound waves, any electrons' heat and a film's interfaces are left out.", "known_error": "It usually reads low, and it failed its check on films. For about 55 bulk oxide glasses at room temperature, it gave a median 0.8 of the measured value, and 0.65 to 1.1 for eight in ten. About a quarter of those were measured as diffusivities, which we multiplied by our own heat capacities. For 19 oxide and nitride films the median was 0.8 too, but that range was 0.5 to 1.6, and it predicted the changes between one laboratory's films no better than assuming none. In–Zn and In–Ga–Zn oxides read 0.45 to 0.75, and no oxide of Hf or Zr could be checked. Other temperatures are nearly unchecked, and the cold values can be much lower still, as Si₃N₄'s was at 100 K.", "at_300_k_w_per_m_k": 1.08, "along_x_y_and_z_at_300_k_w_per_m_k": [1.13, 1.06, 1.05], "by_temperature_w_per_m_k": {"100 K": 0.423, "150 K": 0.655, "200 K": 0.839, "250 K": 0.977, "300 K": 1.08, "400 K": 1.21, "500 K": 1.29, "600 K": 1.34}}, "dielectric_response": {"method": "Perturbation theory in r²SCAN+rVV10 by our DFT code, on a shifted 2×2×2 mesh, with the ions' part from the harmonic modes at Γ. One soft mode can dominate that part in a cell.", "known_error": "These weren't themselves checked against measurements. In 356 oxide cells both constants were a median 2% above those of a method in VASP, whose static constant erred by about 25% against measured oxides. That one was 1.6 to 1.8 times too high for five of nine films with much La or Zr, and only 0.4 to 0.6 of the four highest measured constants, those of Nb₂O₅, SrTa₂O₆, LaLuO₃ and a bismuth borate.", "electronic_dielectric_constant": 3.19, "static_dielectric_constant": 10.9, "mean_born_charges_e": {"Al": 2.84, "Hf": 4.66, "O": -2.03}}, "run_times": ["r²SCAN+rVV10 relaxation, perturbation theory with a field and Allen–Feldman sums in our DFT code (97 atoms): 698 s on 16 vCPUs (Intel Xeon)."]}